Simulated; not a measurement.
{"formula": "C8H4ClN2OTl", "space_group": "P2_1/c", "property": "band gap", "method": {"name": "HSE06, without phonons or spin–orbit coupling, but for the values that name the coupling", "program": "dft", "known_error": "In our tests on 150 semiconductors to which it gave 1 to 4 eV, HSE06 missed the measured gap by 0.3 eV on average, and was up to about 1 eV too narrow in ionic ones."}, "notes": ["HSE06's band edges were sought on its k-mesh, at points where the ground state's bands lie at or near their edges, and where its own levels pointed to a narrower gap. So a place that symmetry doesn't fix is usually taken from those bands, and is only rough.", "The change that spin–orbit coupling makes to the gap is from HSE06 made self-consistent with it.", "In our tests on five halides of Tl or Pb, HSE06's gap with the coupling was 0.4 to 1.0 eV narrower than the measured one.", "Coordinates of k are in the reciprocal axes of the conventional cell."], "structure": {"cell": {"a": 3.709, "b": 10.909, "c": 20.762, "beta": 95.99}, "sites": [["Tl", "4e", 0.2455, 0.1208, 0.4272], ["C", "4e", 0.0215, 0.2302, 0.5965], ["C", "4e", 0.12, 0.1446, 0.1175], ["C", "4e", 0.1393, 0.106, 0.182], ["C", "4e", 0.1824, 0.1265, 0.6293], ["C", "4e", 0.2045, 0.059, 0.0713], ["C", "4e", 0.243, 0.5121, 0.7003], ["C", "4e", 0.3032, 0.5599, 0.5886], ["C", "4e", 0.3262, 0.595, 0.6533], ["O", "4e", 0.2483, 0.5994, 0.9776], ["N", "4e", 0.1902, 0.7131, 0.9574], ["N", "4e", 0.3123, 0.0355, 0.6494], ["H", "4e", 0.1966, 0.0887, 0.0214], ["H", "4e", 0.2586, 0.5379, 0.7508], ["H", "4e", 0.3647, 0.6243, 0.5515], ["H", "4e", 0.4128, 0.6868, 0.6679], ["Cl", "4e", 0.0223, 0.2064, 0.2414]], "relaxed_in": "r²SCAN+rVV10", "starting_structure": "a measured one from the Crystallography Open Database"}, "values": {"band_gap_eV": 3.55, "gap_type": "indirect", "valence_top_at": "near k = (0.3, 0.5, 0.2)", "conduction_bottom_at": "zone-boundary point k = (0, 0.5, 0)", "least_direct_gap_eV": 3.58, "least_direct_gap_at": "zone-boundary point k = (0, 0.5, 0)", "band_gap_with_spin_orbit_eV": 3.53, "least_direct_gap_with_spin_orbit_eV": 3.56}, "ground_state": {"method": "r²SCAN+rVV10", "program": "dft", "energy_above_hull_meV_per_atom": 450, "band_gap_eV": 2.55, "band_gap_with_spin_orbit_eV": 2.55, "magnetic_order": "none"}, "notes_on_the_results": {"notes": ["The remaining notes are on the crystal's structure and ground state.", "Its volume ends 5% smaller than in the measured structure from which it began. The calculation leaves out thermal and zero-point expansion."]}, "run_times": {"this_property": ["HSE06 single point with band energies, 2 runs (68 atoms, 10 k-points): 44 s (bands at 2 k-points) and 52 s (bands at 7 k-points) on 32 vCPUs (AMD EPYC).", "HSE06+SOC single point with band energies (68 atoms, 10 k-points, bands at 2 k-points): 3.8 min on 32 vCPUs (AMD EPYC).", "Together these used 2.9 vCPU-hours."]}}